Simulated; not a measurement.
{"formula": "K3AgMg2F9", "space_group": "C2/m", "property": "magnetic ordering temperature, exchange couplings and magnons", "method": {"name": "r²SCAN fit to collinear orders' energies, with a classical Monte Carlo", "program": "The DFT code and UppASD 6.0.2", "known_error": "Our tests had too few crystals with such spins to give its error."}, "notes": ["These values belong to the calculated collinear order, which may well not be the real one, and another order would have others.", "The couplings are from the energies of collinear orders, with the relaxed crystal held. 13 runs were made, in cells of up to 60 atoms. The k-meshes have 24 to 48 points.", "The model leaves out anisotropy, which can hold a collinear order against a small gain.", "The Curie–Weiss temperature is much rougher than an ordering temperature, and can have the wrong sign where couplings compete.", "A coupling's neighbours are the number of such pairs that an atom of its first site has, on average.", "With the same couplings, quantum spins S would have mean-field and Curie–Weiss temperatures (S + 1)/S times as large as these classical ones.", "The remaining notes are on the crystal's structure and ground state.", "r²SCAN can choose the wrong magnetic order, or give one to a crystal that really has none."], "caution": "Some of these results are doubtful; see the notes after them.", "structure": {"cell": {"a": 9.961, "b": 5.812, "c": 7.15, "beta": 92.03}, "sites": [["K", "2a", 0, 0, 0], ["K", "4i", 0.3366, 0, 0.3361], ["Ag", "2c", 0, 0, 0.5], ["Mg", "4i", 0.3307, 0, 0.8477], ["F", "2b", 0, 0.5, 0], ["F", "4e", 0.25, 0.25, 0], ["F", "4i", 0.1593, 0, 0.6902], ["F", "8j", 0.1001, 0.2652, 0.3207]], "relaxed_in": "r²SCAN", "starting_structure": "a calculated one from the Alexandria database"}, "values": {"neel_temperature_K": null, "mean_field_temperature_K": null, "curie_weiss_temperature_K": -11, "model_keeps_the_order": false, "magnon_bandwidth_meV": null, "mean_spins_with_what_they_induce_μB": {"Ag": 1.0}, "chief_couplings": [{"pair": "Ag–Ag", "distance_Å": 5.77, "neighbours": 4, "spins": "opposed", "J_meV": -0.52}, {"pair": "Ag–Ag", "distance_Å": 5.81, "neighbours": 2, "spins": "parallel", "J_meV": -0.37}, {"pair": "Ag–Ag", "distance_Å": 7.15, "neighbours": 2, "spins": "parallel", "J_meV": -0.02}, {"pair": "Ag–Ag", "distance_Å": 9.05, "neighbours": 4, "spins": "opposed", "J_meV": -0.01}]}, "ground_state": {"method": "r²SCAN", "program": "dft", "energy_above_hull_meV_per_atom": 31, "magnetic_order": "antiferromagnetic"}, "notes_on_the_results": {"notes": ["They are fitted to E = −Σ J e·e over pairs of unit vectors, so a positive J favours parallel spins. There are 5 couplings, out to 9.2 Å, which take in those of longer bonds. Of the couplings, 1 is too small to tell from none, and taken as none. The fit misses the energies by 0.01 meV per spin, where those energies span 2.1 meV per spin. Divalent silver is like divalent copper, for which KCuF₃ came out over four times too warm, and it has hardly been tested here.", "All of one atom's couplings add up to: Ag +1.36 meV. In such a sum each counts as positive where it favours this order. In the model, parallel spins lie 2.1 meV per spin above this order, with the structure held.", "Cooled in UppASD, the model ends in a spiral or canted state, 0.06 meV per spin below this order. That gain is 8.1% of the cooled state's energy. In that state the Ag–Ag pairs at 5.77 Å that are opposed in this order have a mean cosine of −0.71, and the Ag–Ag pairs at 5.81 Å that are parallel in this order have a mean cosine of 0.00.", "In a classical Monte Carlo (UppASD) the cooled state orders at 1.5 K, against 5.7 K in mean field. Since that state isn't the collinear order that was calculated, neither of its temperatures is given as a value. In one direction its order has next to no stiffness, since its layers or chains are hardly coupled or since couplings cancel, and a lone layer or chain of such spins never quite orders. So the Monte Carlo's figure is only an estimate: the temperature at which the order spreads across the finite sample that was simulated, or across one of its layers. Whether and where the real crystal orders would depend on its anisotropy and on quantum fluctuations, which are left out.", "The remaining notes are on the crystal's structure and ground state.", "The crystal's relaxation began in space group P-3m1 with 15 atoms in the primitive cell, and didn't keep that symmetry.", "Without a U, the gap in r²SCAN of a compound with moments on an open d shell can be several times too narrow."]}, "run_times": {"this_property": ["r²SCAN single point, 13 runs (spin-polarised): from 11 s (30 atoms, 48 k-points) to 70 s (60 atoms, 24 k-points) on 16 vCPUs, summing to 7.4 min.", "UppASD, classical Heisenberg Monte Carlo temperature scan with the model's ground state (2 spins and 12 couplings per cell, supercells of some thousands of spins): 28 s on 16 vCPUs (AMD EPYC).", "Together these used 2.1 vCPU-hours."]}}